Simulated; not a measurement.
{"formula": "Ni2HfSn", "space_group": "Fm-3m", "property": "sound speeds, the Debye temperature, and rough estimates of the thermal conductivity", "method": {"name": "Christoffel's equation for sound, starting from the crystal as relaxed in vdW-DF-cx", "program": "VASP 6.6.1", "run_in": "vdW-DF-cx", "by_quantity": ["Debye temperature, longitudinal speed of sound, transverse speed of sound: vdW-DF-cx, from the elastic constants"], "in_general": "The elastic constants, from strained cells in the ground state's own method, give the speeds and the Debye temperature. Cahill's model gives the conductivity of a glass, and Slack's formula a rough one for the crystal, with no scattering calculated and the anharmonicity guessed from Poisson's ratio. In our test on 51 measured crystals, with r²SCAN's elastic constants, Slack's was typically off by a factor of 2.6, either way. The ground state's own program gives the stresses. Our own scripts fit the elastic constants to them, and apply the published formulas."}, "structure": {"cell": {"a": 6.207}, "sites": [["Ni", "8c", 0.25, 0.25, 0.25], ["Hf", "4a", 0, 0, 0], ["Sn", "4b", 0.5, 0.5, 0.5]], "relaxed_in": "vdW-DF-cx", "starting_structure": "a measured one from the Crystallography Open Database"}, "values": {"longitudinal_sound_speed_of_a_polycrystal_in_km/s": 4.57, "shear_sound_speed_of_a_polycrystal_in_km/s": 2.15, "Debye_mean_of_the_sound_speeds_in_km/s": 2.37, "highest_sound_speed_in_any_direction_in_km/s": 4.94, "lowest_sound_speed_in_any_direction_in_km/s": 1.53, "acoustic_impedance_of_a_polycrystal_in_MRayl": 52.7, "Debye_temperature_from_the_elastic_constants_in_K": 287, "least_lattice_thermal_conductivity_at_300_K_by_Cahill's_model_in_W/(m_K)": 0.75, "lattice_thermal_conductivity_at_300_K_by_Slack's_formula_in_W/(m_K)": null}, "notes_on_the_results": {"notes": ["Sound, from the elastic constants by VASP's vdW-DF-cx: in a polycrystal 4.57 km/s lengthwise and 2.15 in shear, from a bulk modulus of 170 GPa, a shear modulus of 53.1 GPa and a density of 11.52 g/cm³. Its acoustic impedance is 52.7 MRayl.", "The three waves' speeds in km/s are 4.23, 2.69 and 2.69 along a. Over all directions they range from 1.53 to 4.94.", "Debye temperature: 287 K, from a mean speed of 2.37 km/s, which is over the single crystal's directions and weights the slowest waves most.", "Cahill's model gives 0.75 W/(m K) at 300 K for the conductivity that its lattice would have as a glass, which is roughly the least that it could have.", "In vdW-DF-cx it is a metal, whose electrons carry and scatter heat, so Slack's estimate is left out."]}, "run_times": {"this_calculation": ["The learned potential PET-OMat, finite-difference Hessian to precondition DFT's relaxation, 2 runs (4 atoms): 8 s each on 4 vCPUs (AMD EPYC).", "VASP, vdW-DF-cx relaxation in a fixed cell for the elastic constants, 2 runs (4 atoms, 17×17×17 k-mesh, 2 steps): 7.8 to 8.4 min each on 16 vCPUs.", "Together these used 4.3 vCPU-hours."]}}